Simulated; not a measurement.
{"formula": "CoAl", "space_group": "Pm-3m", "property": "relaxed structure and ground state", "method": {"name": "r²SCAN", "program": "ABINIT 10.8.3", "in_general": "The crystal is relaxed with density functional theory in ABINIT, a plane-wave PAW code, using r²SCAN, a meta-GGA functional, with spin. DFT starts from a learned potential's guess (PET-MAD or PET-OMat) where that lies near the starting structure, and from the starting structure too where the guess goes far. A few collinear magnetic orders are tried wherever a moment survives, and the relaxation keeps the starting symmetry unless such an order lowers it. All this is at 0 K, for perfectly ordered crystals, without zero-point energy, spin–orbit coupling, a Hubbard U or long-range dispersion forces. ABINIT's PAW files are the JTH set, which was made with PBE.", "caveats": ["In our tests r²SCAN made most magnetic metals' net moments too large, a few by over half. A weak moment can be several times too large, and even a large one may not be real.", "r²SCAN puts the magnetic metals Cr, Fe and Co too low in energy beside many of their compounds, so one that has been made can seem unstable, most of all where that element is among its competing phases. In our tests, the formation energies of CoSb, Co₂P, Zr₂Co, HfCo₂, FeGe, FeSi and Cr₃Si lay about 0.1 to 0.2 eV per atom above measured ones, but those of Pt's alloys with Cr or Fe (CrPt₃, FePt, FePt₃ and Fe₃Pt) lay about as far below."]}, "notes": ["r²SCAN puts the magnetic metals Cr, Fe and Co too low in energy beside many of their compounds, so one that has been made can seem unstable, most of all where that element is among its competing phases. In our tests, the formation energies of CoSb, Co₂P, Zr₂Co, HfCo₂, FeGe, FeSi and Cr₃Si lay about 0.1 to 0.2 eV per atom above measured ones, but those of Pt's alloys with Cr or Fe (CrPt₃, FePt, FePt₃ and Fe₃Pt) lay about as far below.", "In our tests r²SCAN made most magnetic metals' net moments too large, a few by over half. A weak moment can be several times too large, and even a large one may not be real."], "caution": "Some of these results are doubtful; see the notes after them.", "structure": {"cell": {"a": 2.827}, "sites": [["Co", "1a", 0, 0, 0], ["Al", "1b", 0.5, 0.5, 0.5]], "relaxed_in": "r²SCAN", "starting_structure": "a calculated one from the Open Quantum Materials Database", "before_relaxation": {"space_group": "Pm-3m", "cell": {"a": 2.82}, "sites": [["Co", "1a", 0, 0, 0], ["Al", "1b", 0.5, 0.5, 0.5]]}}, "values": {"volume_Å3_per_atom": 11.3, "density_g_per_cm3": 6.31, "formation_energy_eV_per_atom": -0.521, "band_gap_eV": 0.0, "magnetic_order": "ferromagnetic", "net_spin_moment_μB_per_formula_unit": 0.11, "largest_atomic_spin_moment_μB": 0.17}, "notes_on_the_results": {"notes": ["Relaxed CoAl: space group Pm-3m, 2 atoms in the primitive cell, 11.30 Å³ per atom, 6.31 g/cm³", "Neighbours: Co has 8 Al at 2.45 Å and 6 Co at 2.83 Å. Al has 8 Co at 2.45 Å and 6 Al at 2.83 Å.", "Formation energy: −0.521 eV per atom, from ferromagnetic fcc Co (space group Fm-3m, lower in r²SCAN than its usual form) and fcc Al (space group Fm-3m).", "Magnetism: undecided, since the lowest states are too close to rank with confidence. The results here are for one of them, which is ferromagnetic, with a net moment of 0.11 μB per formula unit (μ₀M = 0.057 T). The moments within atomic spheres, whose radii are about 0.4 of each atom's shortest bond and so grow with it, are Co 0.17 μB. DFT often gives a metal weak moments that the real one lacks, so these may not be real.", "This is the lowest state found from five collinear starts. On the structure relaxed from parallel spins, rougher runs with fewer k-points give the states these energies in meV per Co: no moments, −0.9; parallel (0.1 μB on Co), 0. With each relaxed and with the full k-points, the best other state lies 0.3 meV per Co higher.", "Band gap (r²SCAN): none, so it is a metal. The density of states at the Fermi level, averaged over about 0.1 eV, is 0.40 per eV per atom. Its spin polarisation is 66%, in favour of the majority spin."]}, "run_times": {"this_calculation": ["ABINIT, r²SCAN single point, 7 runs (light settings): from 23 s (2 atoms, 13×13×13 k-mesh) to 6.1 min (4 atoms, 1,024 k-points, spin-polarised) on 16 vCPUs (AMD EPYC), summing to 15 min.", "The learned potential PET-OMat, finite-difference Hessian to precondition DFT's relaxation, 4 runs (2 atoms): 9 to 11 s each on 4 vCPUs (AMD EPYC), summing to 41 s.", "ABINIT, r²SCAN relaxation, 4 runs (2 atoms, 2 steps): from 57 s (4,394 k-points) to 3.2 min (4,394 k-points, spin-polarised) on 16 vCPUs (AMD EPYC), summing to 9.6 min.", "ABINIT, r²SCAN single point with band energies (2 atoms, 4,394 k-points, bands at 176 k-points, spin-polarised): 98 s on 16 vCPUs (AMD EPYC).", "Together these used 7.1 vCPU-hours."]}}